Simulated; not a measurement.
{"formula": "CdCr2S4", "space_group": "Fd-3m", "property": "formation and cohesive energy", "units": {"formation energy": "eV per atom", "cohesive energy": "eV per atom"}, "notes": ["The measured volume is a single paper's, mostly at room temperature, and other papers' can differ from it by 1 or 2%.", "These energies are for 0 K, without zero-point motion, and without spin–orbit coupling unless their method names it.", "The starting structure is a measured one from the Crystallography Open Database, with 14 atoms in the primitive cell.", "The ground states with a U are in PBE+U (U = 2.8 eV on Cr).", "Each ground state has the lowest of a few collinear magnetic orders, which needn't be the real crystal's.", "A method without structure_from relaxed the crystal itself. Its time sums all of its runs on this crystal, with any search of magnetic orders. A method with structure_from starts from that ground state, whose runs its time leaves out, and so does one with relaxed_again_from, which then relaxes the crystal by its own method. Runs on elements and free atoms, which many crystals share, are mostly left out too. Machines differ, so like runs' times can differ severalfold. K-points are counted before symmetry."], "caution": "Some of these results are doubtful; see the notes after them.", "calculated": {"the local density approximation": [{"method": "LDA", "program": "our DFT code", "notes": ["Its PAW files were made for PBE, and in tests two programs' LDA formation energies typically differed by 0.01 eV per atom, and by 0.02 in oxides."], "values": {"formation energy": -0.655}, "volume_above_measured_percent": -5.7, "magnetic_order": "antiferromagnetic", "vCPU_hours": 3.2, "longest_run": "Our DFT code, LDA single point with band energies (28 atoms, 216 k-points, bands at 46 k-points, spin-polarised): 3.1 min on 16 vCPUs (AMD EPYC)"}], "GGAs": [{"method": "BLYP", "program": "our DFT code", "values": {"formation energy": -0.761}, "volume_above_measured_percent": 8.6, "magnetic_order": "ferromagnetic", "vCPU_hours": 0.89, "longest_run": "Our DFT code, BLYP relaxation (28 atoms, 25 k-points, spin-polarised, 4 steps): 72 s on 16 vCPUs (AMD EPYC)"}, {"method": "PBE", "program": "VASP 6.6.1", "values": {"formation energy": -0.714}, "volume_above_measured_percent": 2.9, "magnetic_order": "ferromagnetic"}, {"method": "PBE", "program": "our DFT code", "values": {"formation energy": -0.719}, "volume_above_measured_percent": 2.7, "magnetic_order": "ferromagnetic", "vCPU_hours": 0.38, "longest_run": "Our DFT code, PBE single point (28 atoms, 108 k-points, spin-polarised): 31 s on 16 vCPUs (Intel Xeon)"}, {"method": "PBEsol", "program": "our DFT code", "values": {"formation energy": -0.703}, "volume_above_measured_percent": -2.0, "magnetic_order": "ferromagnetic", "vCPU_hours": 1.5, "longest_run": "Our DFT code, PBEsol relaxation (28 atoms, 32 k-points, spin-polarised, 5 steps): 94 s on 16 vCPUs (Intel Xeon)"}, {"method": "PBEsol", "program": "VASP 6.6.1", "values": {"formation energy": -0.699}, "volume_above_measured_percent": -1.9, "magnetic_order": "ferromagnetic, undecided"}, {"method": "revPBE", "program": "our DFT code", "values": {"formation energy": -0.686}, "volume_above_measured_percent": 5.4, "magnetic_order": "ferromagnetic", "vCPU_hours": 0.72, "longest_run": "Our DFT code, revPBE relaxation (28 atoms, 25 k-points, spin-polarised, 4 steps): 55 s on 16 vCPUs (AMD EPYC)"}, {"method": "RPBE", "program": "our DFT code", "values": {"formation energy": -0.688}, "volume_above_measured_percent": 6.4, "magnetic_order": "ferromagnetic", "vCPU_hours": 0.85, "longest_run": "Our DFT code, RPBE relaxation (28 atoms, 25 k-points, spin-polarised, 4 steps): 71 s on 16 vCPUs (Intel Xeon)"}], "GGAs with dispersion forces": [{"method": "BEEF-vdW", "program": "VASP 6.6.1", "values": {"formation energy": -0.761}, "volume_above_measured_percent": 4.9, "magnetic_order": "ferromagnetic"}, {"method": "optB86b-vdW", "program": "VASP 6.6.1", "values": {"formation energy": -0.752}, "volume_above_measured_percent": 0.7, "magnetic_order": "ferromagnetic"}, {"method": "optB88-vdW", "program": "VASP 6.6.1", "values": {"formation energy": -0.802}, "volume_above_measured_percent": 2.5, "magnetic_order": "ferromagnetic"}, {"method": "PBE+D3", "program": "our DFT code", "caution": "Some of these results are doubtful; see the notes after them.", "values": {"formation energy": -0.804}, "volume_above_measured_percent": -1.2, "magnetic_order": "ferromagnetic", "vCPU_hours": 0.96, "longest_run": "Our DFT code, PBE+D3 single point (28 atoms, 108 k-points, spin-polarised): 62 s on 16 vCPUs (Intel Xeon)"}, {"method": "rev-vdW-DF2", "program": "VASP 6.6.1", "values": {"formation energy": -0.751}, "volume_above_measured_percent": 0.9, "magnetic_order": "ferromagnetic"}, {"method": "revPBE+D3", "program": "our DFT code", "caution": "Some of these results are doubtful; see the notes after them.", "values": {"formation energy": -0.884}, "volume_above_measured_percent": -2.1, "magnetic_order": "ferromagnetic", "vCPU_hours": 0.64, "longest_run": "Our DFT code, revPBE+D3 relaxation (14 atoms, 4×4×4 k-mesh, spin-polarised, 8 steps): 48 s on 4 vCPUs (Intel Xeon)"}, {"method": "rVV10", "program": "VASP 6.6.1", "values": {"formation energy": -0.747}, "volume_above_measured_percent": 4.2, "magnetic_order": "ferromagnetic, undecided"}, {"method": "vdW-DF-cx", "program": "VASP 6.6.1", "values": {"formation energy": -0.733}, "volume_above_measured_percent": -0.6, "magnetic_order": "ferromagnetic"}, {"method": "vdW-DF2", "program": "VASP 6.6.1", "values": {"formation energy": -0.834}, "volume_above_measured_percent": 10.7, "magnetic_order": "ferromagnetic"}, {"method": "vdW-DF3-opt2", "program": "VASP 6.6.1", "values": {"formation energy": -0.749}, "volume_above_measured_percent": 0.3, "magnetic_order": "ferromagnetic"}], "meta-GGAs": [{"method": "LAK", "program": "VASP 6.6.1", "values": {"formation energy": -1.072}, "volume_above_measured_percent": 6.2, "magnetic_order": "ferromagnetic"}, {"method": "MS2", "program": "VASP 6.6.1", "values": {"formation energy": -0.935}, "volume_above_measured_percent": 1.6, "magnetic_order": "ferromagnetic"}, {"method": "OFR2", "program": "VASP 6.6.1", "notes": ["In our tests this functional took one or more elements, which it isn't run on, to energies that seem too low by over 0.1 eV per atom. A compound could do the same."], "values": {"formation energy": -0.862}, "volume_above_measured_percent": -0.3, "magnetic_order": "ferromagnetic"}, {"method": "revTPSS", "program": "VASP 6.6.1", "notes": ["In our tests this functional took one or more elements, which it isn't run on, to energies that seem too low by over 0.1 eV per atom. A compound could do the same."], "values": {"formation energy": -0.724}, "volume_above_measured_percent": 1.6, "magnetic_order": "ferromagnetic"}, {"method": "r²SCAN", "program": "our DFT code", "values": {"formation energy": -1.015, "cohesive energy": 3.85}, "volume_above_measured_percent": 2.0, "magnetic_order": "ferromagnetic", "vCPU_hours": 0.92, "longest_run": "Our DFT code, r²SCAN relaxation (28 atoms, 25 k-points, spin-polarised, 4 steps): 78 s on 16 vCPUs (Intel Xeon)"}, {"method": "r²SCAN", "program": "VASP 6.6.1", "values": {"formation energy": -1.026, "cohesive energy": 3.84}, "volume_above_measured_percent": 2.0, "magnetic_order": "ferromagnetic"}, {"method": "r²SCAN", "program": "ABINIT 10.8.3", "values": {"formation energy": -1.026}, "volume_above_measured_percent": 2.2, "magnetic_order": "ferromagnetic"}, {"method": "r²SCAN+D3", "program": "our DFT code", "caution": "Some of these results are doubtful; see the notes after them.", "values": {"formation energy": -1.051}, "volume_above_measured_percent": 0.2, "magnetic_order": "ferromagnetic", "vCPU_hours": 1.1, "longest_run": "Our DFT code, r²SCAN+D3 relaxation (28 atoms, 25 k-points, spin-polarised, 4 steps): 78 s on 16 vCPUs (Intel Xeon)"}, {"method": "r²SCAN+D4", "program": "our DFT code", "values": {"formation energy": -1.046}, "volume_above_measured_percent": 0.7, "magnetic_order": "ferromagnetic", "vCPU_hours": 0.81, "longest_run": "Our DFT code, r²SCAN+D4 single point with band energies (14 atoms, 6×6×6 k-mesh, bands at 9 k-points, spin-polarised): 67 s on 4 vCPUs (AMD EPYC)"}, {"method": "r²SCAN+rVV10", "program": "our DFT code", "values": {"formation energy": -1.018, "cohesive energy": 4.04}, "volume_above_measured_percent": 0.8, "magnetic_order": "ferromagnetic", "vCPU_hours": 1.5, "longest_run": "Our DFT code, r²SCAN+rVV10 relaxation (28 atoms, 25 k-points, spin-polarised, 4 steps): 2.0 min on 16 vCPUs (AMD EPYC)"}, {"method": "SCAN", "program": "VASP 6.6.1", "values": {"formation energy": -1.034}, "volume_above_measured_percent": 1.4, "magnetic_order": "ferromagnetic"}], "functionals with a Hubbard U": [{"method": "PBE+U", "program": "our DFT code", "is_fitted_to_such_measurements": true, "notes": ["The reference energies of O₂, F₂, Cl₂ and each metal with a U, and most values of U, were fitted to measured formation enthalpies, which may have included this crystal's."], "values": {"formation energy": -0.774}, "volume_above_measured_percent": 5.1, "magnetic_order": "ferromagnetic", "vCPU_hours": 1.4, "longest_run": "Our DFT code, PBE+U relaxation (28 atoms, 108 k-points, spin-polarised, 4 steps): 2.8 min on 16 vCPUs (Intel Xeon)"}], "hybrid functionals": [{"method": "B3LYP", "program": "our DFT code", "values": {"formation energy": -1.027}, "volume_above_measured_percent": 6.3, "magnetic_order": "ferromagnetic", "vCPU_hours": 11, "longest_run": "Our DFT code, B3LYP relaxation (28 atoms, 16 k-points, spin-polarised, 5 steps): 14 min on 16 vCPUs (AMD EPYC)"}, {"method": "HSE06", "program": "our DFT code", "values": {"formation energy": -1.009}, "volume_above_measured_percent": 2.0, "magnetic_order": "ferromagnetic", "vCPU_hours": 9.0, "longest_run": "Our DFT code, HSE06 relaxation (28 atoms, 16 k-points, spin-polarised, 4 steps): 10 min on 16 vCPUs (AMD EPYC)"}, {"method": "HSE06+D3", "program": "our DFT code", "caution": "Some of these results are doubtful; see the notes after them.", "values": {"formation energy": -1.118}, "volume_above_measured_percent": -2.0, "magnetic_order": "ferromagnetic", "vCPU_hours": 9.2, "longest_run": "Our DFT code, HSE06+D3 relaxation (28 atoms, 16 k-points, spin-polarised, 5 steps): 9.4 min on 16 vCPUs (AMD EPYC)"}, {"method": "HSEsol", "program": "our DFT code", "values": {"formation energy": -1.03}, "volume_above_measured_percent": -1.2, "magnetic_order": "ferromagnetic", "vCPU_hours": 8.4, "longest_run": "Our DFT code, HSEsol relaxation (28 atoms, 16 k-points, spin-polarised, 4 steps): 9.3 min on 16 vCPUs (AMD EPYC)"}, {"method": "PBE0", "program": "our DFT code", "values": {"formation energy": -1.015}, "volume_above_measured_percent": 1.8, "magnetic_order": "ferromagnetic", "vCPU_hours": 9.4, "longest_run": "Our DFT code, PBE0 relaxation (28 atoms, 16 k-points, spin-polarised, 4 steps): 11 min on 16 vCPUs (AMD EPYC)"}, {"method": "r²SCAN0", "program": "our DFT code", "values": {"formation energy": -1.146}, "volume_above_measured_percent": 1.6, "magnetic_order": "ferromagnetic", "vCPU_hours": 8.7, "longest_run": "Our DFT code, r²SCAN0 relaxation (28 atoms, 16 k-points, spin-polarised, 4 steps): 9.2 min on 16 vCPUs (AMD EPYC)"}, {"method": "r²SCANh", "program": "our DFT code", "values": {"formation energy": -1.081}, "volume_above_measured_percent": 1.8, "magnetic_order": "ferromagnetic", "vCPU_hours": 7.2, "longest_run": "Our DFT code, r²SCANh relaxation (28 atoms, 16 k-points, spin-polarised, 4 steps): 7.4 min on 16 vCPUs (AMD EPYC)"}]}, "without_a_value": [{"methods": ["AM05 in VASP"], "why": "It ran, and gave no value of this that we count. Its report says: Elemental S couldn't be calculated in AM05, so there is no formation energy."}, {"methods": ["r²SCAN-L in VASP"], "why": "It gave no result. The electrons settled in another state when the bands were calculated."}], "notes_on_the_results": {"notes_on_several_methods": [{"methods": ["PBE+D3", "revPBE+D3", "r²SCAN+D3", "HSE06+D3"], "note": "D3's coefficients change steeply with this crystal's size, which may have given it a false cell, energy, modulus or magnetic order."}]}}